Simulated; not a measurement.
{"formula": "Y3Pt8Zn", "space_group": "R3m", "property": "Bader charges", "method": {"name": "r²SCAN, with Bader's analysis of the density", "program": "our DFT code", "known_error": "In our tests on over 100 crystals, our DFT code's and VASP's mean charges of an element differed by 0.01 e in the median, and by about 0.3 e at most, in perchlorates, where our DFT code's match a calculation with all the electrons."}, "notes": ["Sites are numbered by element in the order of the structure's list, and are given only where an element's atoms differ by 0.05 e or more.", "A Bader charge is not an oxidation state: in a salt it's usually smaller, and in an alloy it also counts how the atoms share the space.", "Our own script averages the atoms' charges, and gives any maximum of the density on a bond between two like atoms of a non-metal or metalloid to those atoms.", "Electrons between the atoms, as in an electride, count as an atom's unless the density has a maximum there.", "The values leave out spin–orbit coupling."], "structure": {"cell": {"a": 5.375, "c": 26.29}, "sites": [["Y", "3a", 0, 0, 0], ["Y", "3a", 0, 0, 0.1295], ["Y", "3a", 0, 0, 0.5198], ["Pt", "3a", 0, 0, 0.3187], ["Pt", "3a", 0, 0, 0.8193], ["Pt", "9b", 0.1661, 0.8339, 0.4032], ["Pt", "9b", 0.1681, 0.8319, 0.9023], ["Zn", "3a", 0, 0, 0.6492]], "relaxed_in": "r²SCAN", "starting_structure": "a calculated one from the Alexandria database"}, "values": {"mean_charges_e": {"Y": 1.82, "Pt": -0.73, "Zn": 0.35}, "charges_of_unlike_sites_e": {"Pt1": -0.64, "Pt2": -0.77, "Pt3": -0.75, "Pt4": -0.72}, "mean_basin_volumes_Å3": {"Y": 14.5, "Pt": 20.0, "Zn": 15.4}}, "ground_state": {"method": "r²SCAN", "program": "our DFT code", "energy_above_hull_meV_per_atom": 64, "magnetic_order": "none"}, "run_times": {"this_property": ["Our DFT code, r²SCAN single point with Bader charges (12 atoms, 500 k-points): 1.8 min on 4 vCPUs (Intel Xeon)."]}}